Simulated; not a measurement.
{"formula": "Eu3Pd2", "space_group": "R-3", "property": "Bader charges", "method": {"name": "r²SCAN, with Bader's analysis of the density", "program": "our DFT code", "known_error": "In our tests on over 100 crystals, our DFT code's and VASP's mean charges of an element differed by 0.01 e in the median, and by about 0.3 e at most, in perchlorates, where our DFT code's match a calculation with all the electrons."}, "notes": ["Sites are numbered by element in the order of the structure's list, and are given only where an element's atoms differ by 0.05 e or more.", "A Bader charge is not an oxidation state: in a salt it's usually smaller, and in an alloy it also counts how the atoms share the space.", "Our own script averages the atoms' charges, and gives any maximum of the density on a bond between two like atoms of a non-metal or metalloid to those atoms.", "Electrons between the atoms, as in an electride, count as an atom's unless the density has a maximum there.", "The remaining notes are on the crystal's structure and ground state.", "r²SCAN puts Eu's filled 4f levels too high, which narrows the gap of a compound of divalent Eu or closes it, and its volume can be 5% too small.", "r²SCAN can choose the wrong magnetic order in a metal."], "caution": "The crystal's structure or ground state is in some doubt; see the notes after the results.", "structure": {"cell": {"a": 9.116, "c": 17.274}, "sites": [["Eu", "3a", 0, 0, 0], ["Eu", "6c", 0, 0, 0.2037], ["Eu", "18f", 0.0126, 0.2573, 0.5937], ["Pd", "18f", 0.0227, 0.6082, 0.5657]], "relaxed_in": "r²SCAN", "starting_structure": "a measured one from the Crystallography Open Database"}, "values": {"mean_charges_e": {"Eu": 1.04, "Pd": -1.56}, "charges_of_unlike_sites_e": {"Eu1": 1.1, "Eu2": 1.09, "Eu3": 1.02}, "mean_basin_volumes_Å3": {"Eu": 24.7, "Pd": 32.0}}, "ground_state": {"method": "r²SCAN", "program": "our DFT code", "energy_above_hull_meV_per_atom": 0, "magnetic_order": "ferromagnetic"}, "notes_on_the_results": {"notes": ["The remaining notes are on the crystal's structure and ground state.", "Learned potentials relaxed some other structures of this formula and put them higher, and DFT didn't calculate them, so one may still be lower."]}, "run_times": {"this_property": ["Our DFT code, r²SCAN single point with Bader charges (15 atoms, 324 k-points, spin-polarised): 2.5 min on 16 vCPUs (AMD EPYC)."]}}